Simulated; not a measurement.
{"formula": "Fe2Ni8Rh", "space_group": "C2/m", "property": "magnetic moments under pressure", "method": {"name": "r²SCAN, from cells of slightly less and more volume with the shape and atoms relaxed, at 0 K", "program": "dft", "known_error": "In our tests of r²SCAN on three strongly magnetic metals, the net moment's fall with pressure was within 12% of the measured one in two of them, but three times too small in YFe₂, and in 29 crystals whose d ln m/d ln V was 1 or more, another meta-GGA found no magnetic order in half, and typically differed by a factor of two in the rest."}, "notes": ["The remaining notes are on the crystal's structure and ground state.", "r²SCAN puts the magnetic metals Cr, Fe and Co too low in energy beside many of their compounds, so one that has been made can seem unstable, most of all where that element is among its competing phases.", "r²SCAN can give a metal moments that are too large, or that the real one lacks, and can choose the wrong order."], "caution": "The crystal's structure or ground state is in some doubt; see the notes after the results.", "structure": {"cell": {"a": 12.772, "b": 3.538, "c": 5.619, "beta": 105.41}, "sites": [["Fe", "4i", 0.3602, 0, 0.8133], ["Ni", "4i", 0.0912, 0, 0.4598], ["Ni", "4i", 0.1837, 0, 0.9048], ["Ni", "4i", 0.2723, 0, 0.3651], ["Ni", "4i", 0.4528, 0, 0.2782], ["Rh", "2a", 0, 0, 0]], "relaxed_in": "r²SCAN", "starting_structure": "a calculated one from the Alexandria database"}, "values": {"log_moment_slope_with_log_volume": 0.55, "hydrostatic_bulk_modulus_GPa": 214}, "ground_state": {"method": "r²SCAN", "program": "dft", "energy_above_hull_meV_per_atom": 29, "magnetic_order": "ferromagnetic"}, "notes_on_the_results": {"notes": ["With 2% less and more volume (steps of 0.02 in ln V), and the shape and atoms relaxed, in the same magnetic order, the pressure changes by +4.49 and −4.08 GPa, which is a bulk modulus of 214 GPa. Each 1% of volume changes a by 0.33%, b by 0.34% and c by 0.34%, and the angles too.", "The integral of the spin density's size, which is 1.34 μB per atom, changes by −1.11% when squeezed and by +1.07% when stretched, so d ln m/d ln V is 0.55. The net moment changes by −0.108 and +0.101 μB per formula unit.", "The remaining notes are on the crystal's structure and ground state.", "The ground state leaves out spin–orbit coupling, which is strong on Rh, and can change or remove the moments, and with them the order and any gap."]}, "run_times": {"this_property": ["r²SCAN relaxation in a fixed cell, 9 runs (11 atoms, 800 k-points, spin-polarised): from 45 s (1 step) to 2.1 min (3 steps) on 16 vCPUs (Intel Xeon), summing to 13 min."]}}